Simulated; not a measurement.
{"formula": "FeO", "space_group": "P2_1/m", "property": "relaxed structure and ground state", "method": {"name": "PBEsol", "program": "VASP 6.6.1", "in_general": "The crystal is relaxed with density functional theory in VASP, a plane-wave PAW code, using PBEsol, a GGA functional, with spin. DFT starts from a learned potential's guess (PET-MAD or PET-OMat) where that lies near the starting structure, and from the starting structure too where the guess goes far. A few collinear magnetic orders are tried wherever a moment survives, and the relaxation keeps the starting symmetry unless such an order lowers it. All this is at 0 K, for perfectly ordered crystals, without zero-point energy, spin–orbit coupling, a Hubbard U or long-range dispersion forces. VASP gives the energies, forces and stresses, and our own optimiser moves the atoms and the cell, with the stress corrected for the finite cutoff.", "caveats": ["The ground state's runs didn't search the filling of the open d or f shell, so a state of lower energy, perhaps with a gap, may have been missed.", "Real wüstite lacks some of its Fe. This is ideal FeO, starting from the slightly rhombohedral cell that was measured at 10 K."]}, "caution": "Some of these results are doubtful; see the notes after them.", "values": {"volume_Å3_per_atom": 9.28, "density_g_per_cm3": 6.43, "formation_energy_eV_per_atom": -0.891, "band_gap_eV": 0.0, "magnetic_order": "antiferromagnetic", "net_spin_moment_μB_per_formula_unit": 0.0, "largest_atomic_spin_moment_μB": 3.22}, "structure": {"cell": {"a": 2.988, "b": 2.887, "c": 4.33, "beta": 96.31}, "sites": [["Fe", "2e", 0.1999, 0.25, 0.214], ["O", "2e", 0.2844, 0.25, 0.7239]], "relaxed_in": "PBEsol", "starting_structure": "a measured one from the Crystallography Open Database", "before_relaxation": {"space_group": "R-3m", "cell": {"a": 3.037, "c": 7.553}, "sites": [["Fe", "3a", 0, 0, 0], ["O", "3b", 0, 0, 0.5]]}}, "measured": ["The calculation began from the structure of COD 9002669 (Fjellvåg et al., American Mineralogist 87, 347, 2002)."], "notes_on_the_results": {"notes": ["Relaxed FeO: space group P2_1/m, 4 atoms in the primitive cell, 9.28 Å³ per atom, 6.43 g/cm³", "The crystal began in space group R-3m with 2 atoms in the primitive cell, and lost some of that symmetry.", "Neighbours: Fe has 6 O at 2.08 to 2.19 Å and 2 Fe at 2.54 Å [FeO₆ octahedron, angles 83 to 107°]. O has 6 Fe at 2.08 to 2.19 Å.", "Formation energy: −0.891 eV per atom, from hcp Fe (space group P6_3/mmc, antiferromagnetic in PBEsol, unlike the real metal; PBEsol puts this form 36 meV per atom lower than bcc Fe) and O₂ molecules.", "Magnetism: antiferromagnetic, with no net moment. Spins are parallel out to 3.08 Å, and opposed in all of the Fe–Fe pairs at 3.21 Å and in all at 3.23 Å. The spins form (001) layers 1.8 to 2.5 Å apart, two up and two down. The pairs that O bridges at over 140° are Fe–O–Fe at 4.15 Å (165°), all parallel; and Fe–O–Fe at 4.33 Å (167°), all opposed. The moments within atomic spheres, whose radii are about 0.4 of each atom's shortest bond and so grow with it, are Fe ±3.22, O ±0.21 μB.", "This is the lowest state found from 13 collinear starts. On one structure from earlier in the search, far from the final one, rougher runs with fewer k-points give the states these energies in meV per Fe, by the share of Fe–Fe pairs that are opposed: none at 2.88 Å, all at 3.07 Å and all at 4.21 Å, −86; none at 2.88 Å, half at 3.07 Å and half at 4.21 Å, −63; parallel, 0; this order (1/3 at 2.88 Å, 1/3 at 3.07 Å and 1/3 at 4.21 Å), +10.4. With each relaxed and with the full k-points, this state lies 64 meV per Fe below parallel spins. The order that is lowest in the list ends 15.9 meV per Fe above this one. It seems to lack the change of structure that this one has. So that difference may be no coupling of the spins, and the pattern of the opposed spins is in doubt. The list leaves out further states, from +32 up.", "This order ends lower than in the list, after a relaxation that strains the crystal by up to 3.2% and shifts atoms by up to 0.21 Å.", "Parallel spins gain 32 meV per Fe by a distortion that changes the crystal's symmetry, to which an opposed order led, and the comparison allows for that.", "Band gap (PBEsol): none, so it is a metal. The density of states at the Fermi level, averaged over about 0.1 eV, is 0.47 per eV per atom."], "on_the_method": {"caveats": ["The order that is lowest in the list ends 15.9 meV per Fe above this one. It seems to lack the change of structure that this one has. So that difference may be no coupling of the spins, and the pattern of the opposed spins is in doubt."]}}, "run_times": {"this_calculation": ["VASP, PBEsol single point, 21 runs: from 8 s (2 atoms, 9×9×9 k-mesh, light settings) to 3.2 min (8 atoms, 600 k-points, spin-polarised) on 16 vCPUs, summing to 13 min.", "The learned potential PET-OMat, finite-difference Hessian to precondition DFT's relaxation, 12 runs: from 6 s (2 atoms) to 11 s (8 atoms) on 4 vCPUs, summing to 1.8 min.", "VASP, PBEsol relaxation, 12 runs (spin-polarised): from 79 s (4 atoms, 576 k-points, 3 steps) to 27 min (8 atoms, 600 k-points, 10 steps) on 16 vCPUs, summing to 76 min.", "VASP, PBEsol single point with band energies (8 atoms, 600 k-points, bands at 416 k-points, spin-polarised): 8.6 min on 16 vCPUs (AMD EPYC).", "Together these used 26 vCPU-hours."]}}